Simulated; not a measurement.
{"material": "amorphous Ge₂₈Si₂₄As₈Se₄₀", "family": "infrared chalcogenide glasses", "design": {"base": "Se", "second": "Si", "second_percent": 24, "third": "Ge", "third_percent": 28, "fourth": "As", "fourth_percent": 8}, "nominal_atomic_percent": {"As": 8.0, "Ge": 28.0, "Se": 40.0, "Si": 24.0}, "method": "One cell of this glass, which learned potentials quenched from the melt and DFT then relaxed. One cell's values scatter about the glass's. The melts were cooled under a load, which was chosen to bring six trial glasses near their measured densities. So fast a quench leaves more disorder than a real glass has, and the composition may really crystallise or unmix. VASP then calculated the cells in r²SCAN+rVV10 at one k-point, without spin. A cell counts as relaxed if no force is over 0.15 eV/Å. A learned potential proposes how the ions follow a strain or a field, and directions in which it slides are pinned. That can leave one cell's modulus a fifth too high. The moduli are Voigt's averages, an upper bound. Neighbours are counted within 0.4 Å of the sum of their covalent radii but not across four-membered rings, and their means are over the atoms. The mean bond length averages each kind of bond's median. The formation energy is from the elements' crystals and molecules, whose runs had their own cutoff and k-meshes, with no correction. The electrons' responses are plain r²SCAN's. The spectrum is of independent electrons on a finer mesh, with the empty bands raised by HSE06's shift. Tauc's line is fitted where α is 100,000 to 400,000 per cm. The index is at 1550 nm, from that spectrum alone. The index leaves out the defects' absorption, below the Tauc gap or under 0.25 eV in r²SCAN. A nearly gapless cell's index can be a fifth from the others'.", "check_against_measurements": {"summary": "Against measurements on chalcogenide films and glasses, this method's mean error, and its root-mean-square error in a change, were: density 3% low and 4% (32 cases, and 1 with no value); Young's modulus 14% low and 20% (32 cases); index 7% high and 11% (18 cases); dielectric constant κ 4% high and 24% (8 cases, and 2 with no value); Tauc gap 22% low and 29% (27 cases). Over amorphous materials of all sorts, they were 1% high and 2% for 50 bond lengths, and 1% high and 13% for 53 coordination numbers. Between like materials the Tauc gap did no better than predicting no change. There were too few cases to judge dielectric constant κ. No formation energy or thermal conductivity was compared.", "properties": {"density": {"bar": "met", "least_change_taken_as_resolved": "10%"}, "Young's modulus": {"bar": "missed, with an error in a change of 20%, against a bar of 13% and 44% for predicting no change", "least_change_taken_as_resolved": "22%"}, "refractive index": {"bar": "missed, with an error in a change of 11%, against a bar of 3.5% and 22% for predicting no change", "least_change_taken_as_resolved": "13%"}, "mean bond length": {"bar": "missed, with an error in a change of 2.7% among films, against a bar of 2% and 22% for predicting no change", "least_change_taken_as_resolved": "4%"}, "mean coordination number": {"bar": "missed, with an error in a change of 13% (15% among films), against a bar of 10% and 69% for predicting no change", "least_change_taken_as_resolved": "17%"}}, "failed": {"Tauc gap, between like materials": "an error in a change of 29%, against a bar of 9% and 24% for predicting no change"}}, "atoms_in_the_cell": {"As": 8, "Ge": 28, "Se": 40, "Si": 24}, "density_g_per_cm3": 4.104, "youngs_modulus_gpa": 38.278, "mean_coordination": 3.1, "mean_bond_length_angstrom": 2.398, "formation_energy_ev_per_atom": -0.151, "static_dielectric_constant": 12.991, "refractive_index": 3.104, "tauc_gap_ev": 1.345, "bulk_modulus_gpa": 26.736, "shear_modulus_gpa": 15.173, "electronic_dielectric_constant": 9.325, "hse06_gap_between_levels_at_gamma_ev": 0.795, "failures": [], "structure_from_the_learned_potential": {"cubic_cell_side_angstrom": 13.813, "positions_angstrom": {"As": [[6.664, 10.082, 3.551], [5.027, 4.79, 6.578], [8.471, 8.163, 10.305], [13.46, 0.793, 6.898], [10.298, 12.896, 6.847], [9.606, 8.041, 5.391], [13.345, 9.742, 1.307], [0.594, 7.672, 8.449]], "Ge": [[11.184, 2.253, 1.599], [1.448, 13.144, 11.921], [7.275, 5.892, 7.02], [1.993, 5.62, 3.918], [3.653, 7.127, 1.261], [4.865, 7.608, 12.898], [0.945, 3.58, 4.664], [9.933, 1.192, 5.586], [8.893, 7.487, 12.679], [6.954, 8.597, 13.694], [11.621, 11.548, 5.298], [4.203, 8.279, 6.084], [6.248, 8.236, 7.458], [7.132, 8.048, 2.316], [4.213, 6.19, 4.809], [6.845, 13.212, 4.467], [0.597, 7.427, 4.812], [11.49, 11.589, 1.143], [8.128, 11.895, 6.185], [1.822, 8.72, 6.575], [10.608, 5.979, 7.945], [5.701, 2.822, 5.396], [3.961, 8.411, 10.662], [9.19, 6.905, 3.214], [12.743, 8.335, 3.234], [2.005, 10.335, 0.68], [7.656, 9.506, 5.775], [5.627, 9.764, 9.369]], "Se": [[4.719, 3.913, 13.74], [11.536, 9.841, 12.045], [6.211, 0.589, 12.395], [0.087, 10.872, 6.27], [0.874, 7.564, 12.296], [7.453, 4.743, 9.174], [3.897, 6.362, 9.398], [2.835, 8.916, 2.753], [0.768, 10.835, 10.006], [3.533, 11.722, 12.011], [4.922, 2.659, 3.147], [8.336, 13.74, 2.535], [1.889, 5.543, 1.546], [3.468, 1.285, 6.251], [11.708, 6.575, 10.09], [10.038, 2.325, 13.284], [4.302, 2.89, 10.119], [11.958, 0.273, 10.781], [1.532, 12.47, 1.81], [3.536, 11.695, 4.912], [5.22, 12.526, 1.568], [1.918, 0.338, 9.707], [5.501, 6.194, 2.627], [7.098, 1.066, 8.148], [9.792, 10.144, 2.217], [11.71, 6.398, 13.806], [4.897, 11.871, 8.512], [7.194, 10.86, 13.006], [2.867, 1.152, 13.382], [8.919, 4.505, 3.626], [11.118, 9.946, 8.401], [13.206, 1.42, 0.553], [13.344, 3.777, 11.675], [8.034, 5.258, 13.064], [1.215, 1.794, 3.176], [11.232, 3.498, 8.545], [12.513, 6.121, 5.972], [8.444, 12.197, 10.033], [1.331, 4.127, 8.296], [12.161, 12.924, 3.33]], "Si": [[11.421, 6.565, 2.254], [5.452, 4.902, 10.251], [12.125, 1.928, 12.419], [4.619, 2.221, 12.251], [3.296, 1.242, 3.871], [10.754, 8.625, 10.242], [12.76, 8.381, 13.282], [7.502, 10.278, 10.792], [4.461, 9.731, 4.255], [3.439, 12.884, 2.958], [1.41, 2.45, 6.691], [7.501, 1.257, 5.885], [13.606, 0.969, 9.301], [1.542, 8.719, 10.399], [13.409, 3.234, 9.479], [11.142, 4.316, 2.966], [10.884, 9.564, 4.132], [5.855, 5.437, 12.484], [13.387, 9.83, 8.272], [10.33, 0.617, 3.257], [4.465, 13.275, 13.339], [11.738, 2.459, 6.505], [7.06, 12.578, 8.22], [12.45, 4.06, 4.927]]}}, "structure_relaxed_by_dft": {"cubic_cell_side_angstrom": 13.779, "positions_angstrom": {"As": [[6.615, 10.055, 3.558], [5.389, 4.621, 6.318], [8.411, 8.127, 10.311], [13.345, 0.812, 6.885], [10.244, 12.802, 6.869], [9.535, 7.999, 5.358], [13.352, 9.676, 1.344], [0.629, 7.663, 8.378]], "Ge": [[11.154, 2.208, 1.649], [1.389, 13.065, 11.89], [7.392, 5.988, 7.114], [2.022, 5.629, 3.991], [3.534, 7.11, 1.205], [4.801, 7.646, 12.836], [0.891, 3.581, 4.649], [9.953, 1.128, 5.601], [8.922, 7.398, 12.716], [6.936, 8.584, 13.584], [11.56, 11.507, 5.313], [4.211, 8.119, 6.073], [6.226, 8.244, 7.452], [7.012, 8.062, 2.243], [4.328, 6.103, 4.741], [6.744, 13.218, 4.394], [0.704, 7.499, 4.871], [11.534, 11.536, 1.14], [8.046, 11.907, 6.123], [1.913, 8.929, 6.587], [10.572, 6.006, 7.998], [6.537, 3.149, 4.877], [3.908, 8.388, 10.595], [9.087, 6.991, 3.124], [12.74, 8.264, 3.284], [2.064, 10.367, 0.76], [7.618, 9.506, 5.771], [5.575, 9.772, 9.342]], "Se": [[4.478, 3.934, 13.623], [11.479, 9.753, 12.094], [6.141, 0.559, 12.362], [13.75, 11.04, 6.32], [0.933, 7.537, 12.292], [7.459, 4.78, 9.235], [3.867, 6.315, 9.307], [2.781, 8.867, 2.791], [0.653, 10.771, 10.047], [3.482, 11.623, 11.955], [5.1, 2.567, 3.043], [8.314, 13.725, 2.488], [1.844, 5.49, 1.615], [3.376, 1.301, 6.307], [11.7, 6.556, 10.129], [10.026, 2.35, 13.287], [4.335, 2.842, 10.035], [11.913, 0.262, 10.788], [1.519, 12.486, 1.917], [3.501, 11.62, 4.964], [5.157, 12.357, 1.548], [1.873, 0.273, 9.66], [5.451, 6.15, 2.464], [7.02, 1.139, 8.056], [9.771, 10.176, 2.238], [11.841, 6.265, 0.067], [4.824, 11.891, 8.505], [7.194, 10.877, 12.949], [2.821, 1.085, 13.353], [8.735, 4.531, 3.372], [11.045, 9.872, 8.398], [13.192, 1.447, 0.59], [13.369, 3.73, 11.661], [7.889, 5.186, 13.096], [1.412, 1.91, 3.073], [11.128, 3.499, 8.585], [12.532, 6.129, 6.038], [8.397, 12.184, 9.93], [1.302, 4.084, 8.271], [12.176, 12.868, 3.361]], "Si": [[11.362, 6.523, 2.271], [5.406, 4.897, 10.222], [12.104, 1.925, 12.416], [4.538, 2.193, 12.191], [3.42, 1.289, 3.979], [10.676, 8.575, 10.264], [12.772, 8.301, 13.281], [7.479, 10.268, 10.738], [4.426, 9.658, 4.283], [3.47, 12.87, 3.03], [1.355, 2.399, 6.654], [7.584, 1.228, 5.822], [13.547, 0.95, 9.277], [1.506, 8.68, 10.343], [13.347, 3.217, 9.459], [11.049, 4.278, 3.011], [10.86, 9.529, 4.137], [5.744, 5.44, 12.466], [13.319, 9.799, 8.238], [10.311, 0.57, 3.277], [4.421, 13.169, 13.3], [11.671, 2.486, 6.539], [6.969, 12.606, 8.147], [12.357, 4.099, 4.966]]}}, "run_times": ["melt and quench on a learned NEP in LAMMPS, and an anneal on PET-MAD-S 1.6, 6 runs (100 atoms): 855 to 1,279 s each on 4 vCPUs (AMD EPYC, Intel Xeon).", "r²SCAN+rVV10 relaxation in VASP, 6 runs (100 atoms): 438 to 776 s each on 16 vCPUs (AMD EPYC).", "r²SCAN response to a field in VASP, 4 runs (100 atoms): 1,507 to 2,586 s each on 16 vCPUs (AMD EPYC).", "r²SCAN+rVV10 force constants in VASP, with no result: 171 s on 16 vCPUs (Intel Xeon).", "r²SCAN+rVV10 elastic constants in VASP, 6 runs (100 atoms): 752 to 1,199 s each on 16 vCPUs (AMD EPYC, Intel Xeon).", "HSE06 levels in VASP, 4 runs (100 atoms): 100 to 215 s each on 16 vCPUs (AMD EPYC, Intel Xeon).", "r²SCAN optical spectrum in VASP, 4 runs (100 atoms): 425 to 539 s each on 16 vCPUs (AMD EPYC).", "r²SCAN+rVV10 force constants in VASP, 3 runs (100 atoms): 344 to 604 s each on 16 vCPUs (AMD EPYC, Intel Xeon)."]}